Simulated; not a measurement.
{"formula": "Sc2Hf4Ga3N3", "space_group": "C2/c", "property": "electric field gradients and quadrupole couplings", "method": {"name": "r²SCAN", "program": "dft", "known_error": "In our tests on 74 crystals, 83 quadrupole couplings of various elements lay typically 10% from the measured ones, and within 25% four times in five, though small ones can be far off."}, "notes": ["The gradients are for atoms at rest. Vzz is the tensor's principal value of largest size. A coupling is the size of eQVzz/h, for the isotope's tabulated quadrupole moment Q (Stone, IAEA, INDC(NDS)-0833, 2021). A site's number counts its element's sites in the structure's order.", "Spin–orbit coupling is left out, which can move the gradients at and beside Hf. In our tests it moved some heavy elements' by next to nothing, and Bi's in Bi₂Se₃ by over half."], "structure": {"cell": {"a": 9.689, "b": 5.596, "c": 14.121, "beta": 103.25}, "sites": [["Sc", "8f", 0.0512, 0.082, 0.9085], ["Hf", "8f", 0.1124, 0.4132, 0.0878], ["Hf", "8f", 0.2224, 0.4182, 0.4122], ["Ga", "4e", 0, 0.5617, 0.25], ["Ga", "8f", 0.178, 0.0942, 0.2508], ["N", "4c", 0.25, 0.25, 0], ["N", "8f", 0.084, 0.2516, 0.5]], "relaxed_in": "r²SCAN", "starting_structure": "a calculated one from the Open Quantum Materials Database"}, "values": {"sites": {"Sc": {"Vzz_1e21_V_per_m2": 1.14, "asymmetry": 0.3, "isotope": "45Sc", "quadrupole_coupling_size_MHz": 6.06, "highest_NQR_line_MHz": 1.29}, "Hf1": {"Vzz_1e21_V_per_m2": 5.83, "asymmetry": 0.26, "isotope": "177Hf", "quadrupole_coupling_size_MHz": 475, "highest_NQR_line_MHz": 101}, "Hf2": {"Vzz_1e21_V_per_m2": 5.79, "asymmetry": 0.27, "isotope": "177Hf", "quadrupole_coupling_size_MHz": 472, "highest_NQR_line_MHz": 100}, "Ga1": {"Vzz_1e21_V_per_m2": -16.6, "asymmetry": 0.14, "Vzz_axis": "at 39° to its shortest bond (to Hf)", "isotope": "69Ga", "quadrupole_coupling_size_MHz": 68.7, "highest_NQR_line_MHz": 34.5}, "Ga2": {"Vzz_1e21_V_per_m2": -16.8, "asymmetry": 0.15, "Vzz_axis": "at 39° to its shortest bond (to Hf)", "isotope": "69Ga", "quadrupole_coupling_size_MHz": 69.3, "highest_NQR_line_MHz": 34.8}, "N1": {"Vzz_1e21_V_per_m2": -0.17, "asymmetry": 0.76, "isotope": "14N", "quadrupole_coupling_size_MHz": 0.084, "highest_NQR_line_MHz": 0.079}, "N2": {"Vzz_1e21_V_per_m2": -0.27, "asymmetry": 0.26, "isotope": "14N", "quadrupole_coupling_size_MHz": 0.133, "highest_NQR_line_MHz": 0.108}}}, "ground_state": {"method": "r²SCAN", "program": "dft", "energy_above_hull_meV_per_atom": 98, "magnetic_order": "none"}, "notes_on_the_results": {"notes": ["By Löwdin's projections, Ga1's p orbital along the axis of Vzz holds 1.10 electrons, and the two across it 0.64 each on average; Ga2's p orbital along the axis of Vzz holds 1.09 electrons, and the two across it 0.64 each on average. These counts move charge from anions to cations, so they compare only between sites with like neighbours, and to about 0.03 electron. In our tests such counts followed large changes of a gradient, but not always those of about 10%.", "At Sc, Hf1, Hf2, N1 and N2, a coarser mesh of k-points may change the gradient by up to a quarter, or by 0.04 × 10²¹ V/m² where it is small."]}, "run_times": {"this_property": ["r²SCAN single point with electric field gradients, 2 runs (24 atoms): 47 s (243 k-points) and 2.4 min (576 k-points) on 16 vCPUs (Intel Xeon).", "r²SCAN single point (24 atoms, 243 k-points): 72 s on 16 vCPUs (Intel Xeon).", "Together these used 70 vCPU-minutes."]}}